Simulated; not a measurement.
{"step": "CCHCHC(O)CCHCHC* → CCHCHCCCHCHC* + O*", "face": "Pt(111)", "about": "Part of a network of reactions for the thermal atomic layer deposition of Pt on itself. The slab was cut from the crystal at rev-vdW-DF2's lattice (a = 3.954 Å), and is 6.8 Å thick, with its lowest 50% of atoms held. In rev-vdW-DF2's tests of this slab with Cl, CO and an adatom, a finer k-mesh than the energies' moved an energy of adsorption by up to 0.02 eV (1.5%), a wider cell (where the site was the same) by 0.03 eV (1.7%), and more held layers by 0.04 eV (2.7%), where the percentages are of those energies' mean size.", "method": "Plane-wave PAW DFT in our DFT code. rev-vdW-DF2 made the structures and vibrations, from starts that learned potentials proposed, and r²SCAN+rVV10, optB88-vdW and RPBE are single points on those structures. optB88-vdW is close kin to rev-vdW-DF2, so their agreement shows little, and RPBE has no dispersion, so it binds large fragments too weakly. A star marks what is adsorbed. Each fragment is alone in its cell on a clean face, where a film that grows is crowded and rough. Energies are electronic, with no zero-point energy unless they say so. The slab is Pt76, with its lowest 38 atoms held, in a cell of 1.29 nm² by 25 Å, with a dipole correction. Its k-mesh is 2×2 shifted for structures and 3×3 shifted for energies, which are extrapolated from a Gaussian smearing of 0.2 eV. Each energy had a search for lower electronic states. rev-vdW-DF2's also tested for a magnet, and the other methods have spin only where it found one. Wavenumbers are with the slab held still, so by the reduced mass the stretch of a bond to one of its atoms is too low, by up to about half where that atom is much the lighter. Reactants and products are each at their lowest found, and apart, from runs that aren't among those timed here. Atoms count as bonded within 1.22 times the sum of their covalent radii plus 0.1 Å, and hollows of different stacking aren't told apart.", "search": "The learned potential PET-MAD began 18 scans and 40 guesses with the bonds half made, and refined the lowest, which it also tried at 24 other places. Another learned potential climbed from 32 copies of the lowest tops. DFT tried 3 of the lowest paths, and a lower one may exist. Moves between sites and conformers are taken to be faster than the step. One calculator jumped between all these structures, which is the likely cause of any warning on its trajectory's energy.", "known_errors": ["Against 15 barriers of small molecules on Ru, Rh, Ir and NiAl, derived from measurements (three are those of functionals that match molecular beams, one of them RPBE), the mean absolute error was 0.41 eV (46% of the mean size) in rev-vdW-DF2, 0.50 (55%) in r²SCAN+rVV10, 0.35 (39%) in optB88-vdW and 0.16 (18%) in RPBE. On average rev-vdW-DF2 put the 7 from the gas 0.56 eV (77%) too low, the 5 splittings on the surface 0.29 eV (31%) too low and the 3 recombinations 0.28 eV (22%) too high. In rev-vdW-DF2, 29 differences between them of over 0.2 eV (0.87 on average) were 58% off, and 86% had the right sign. So rev-vdW-DF2 missed our pass mark (0.2 eV and 25%, with differences under 50% off and 85% right in sign). RPBE met it. Trends between faces are barely tested. No measured case had a halogen, a precursor or a large ligand, or was on Mo or a silicide.", "A random 162 steps were searched again on PET-MAD alone, about three times as hard and from another seed. In rev-vdW-DF2 its top was over 0.1 eV lower (about 14% of a typical barrier) in 24, and that much higher in 11. Only 10 of the lower ones were converged saddles that lead to the products, and those were at most 0.5 eV lower.", "As a test of the program alone, VASP made r²SCAN+rVV10 single points on the same structures for 1099 steps of smaller fragments without spin. Its barriers differed from our DFT code's by a mean 0.004 eV (0.6% of their mean size), and by at most 0.03."], "outcome": "The top is a saddle that was converged on DFT's forces, with a negative curvature along its mode. DFT relaxations from its two sides gave the structures before and after it. Those could stop at 0.05 eV/Å, so either may be a shelf and no true minimum.", "top_above_the_reactants_eV": {"rev-vdW-DF2": 1.38, "r²SCAN+rVV10": 1.57, "optB88-vdW": 1.21, "RPBE": 1.32, "range": "0.36 eV, 26% of their mean size (0.36 eV without RPBE)"}, "reaction_energy_eV": {"rev-vdW-DF2": 0.35, "r²SCAN+rVV10": 0.36, "optB88-vdW": 0.18, "RPBE": 0.23, "range": "0.18 eV, 64% of their mean size (0.18 eV without RPBE)", "signs": "agree"}, "rates": {"about": "By transition-state theory, at kT/h over the highest in free energy of the top and the two sides, with no tunnelling, diffusion or count of equivalent paths. Where two fragments meet, a constant is per site, and is to be multiplied by both coverages. The adsorbate's atoms vibrate harmonically on a rigid slab, with imaginary modes and those under 50 cm⁻¹ raised to that, which understates the entropy of what is loosely bound.", "°C": [200, 300, 400], "forward": {"rev-vdW-DF2_zero_point_change_to_the_top_eV": -0.02, "rev-vdW-DF2_prefactor_over_the_top_at_300_°C_per_s": "1.1e+13", "log10_rate_constant_per_s": {"rev-vdW-DF2": [-1.5, 1.1, 2.9], "r²SCAN+rVV10": [-3.6, -0.6, 1.4], "optB88-vdW": [0.3, 2.6, 4.2], "RPBE": [-0.9, 1.6, 3.3], "range": [3.9, 3.2, 2.8], "range_without_RPBE": [3.9, 3.2, 2.8]}}, "backward": {"rev-vdW-DF2_zero_point_change_to_the_top_eV": -0.03, "rev-vdW-DF2_prefactor_over_the_top_at_300_°C_per_s": "6.0e+12", "log10_rate_constant_per_s": {"rev-vdW-DF2": [2.2, 4.1, 5.4], "r²SCAN+rVV10": [0.2, 2.4, 4.0], "optB88-vdW": [2.1, 4.0, 5.3], "RPBE": [1.5, 3.5, 4.9], "range": [2.0, 1.7, 1.4], "range_without_RPBE": [2.0, 1.7, 1.4]}}}, "in_rev-vdW-DF2": {"apart": {"CCHCHC(O)CCHCHC*": "C to 3 Pt (×2); C to 1 Pt (×4); C to 2 Pt", "CCHCHCCCHCHC*": "C to 3 Pt (×2); C to 1 Pt (×2)", "O*": "O to 3 Pt"}, "along_the_path": {"before": {"eV_against_the_top_on_the_structures_mesh": -0.93, "parting_C7–O8_Å": 1.34, "bonded": "C to 3 Pt (×2); C to 1 Pt (×2); O to 1 Pt"}, "top": {"eV_against_the_top_on_the_structures_mesh": 0.0, "parting_C7–O8_Å": 2.02, "bonded": "C to 3 Pt (×2); C to 1 Pt (×2); O to 2 Pt"}, "after": {"eV_against_the_top_on_the_structures_mesh": -0.45, "parting_C7–O8_Å": 3.51, "bonded": "C to 3 Pt (×2); C to 1 Pt (×2); O to 3 Pt"}}, "at_the_top": {"bonds_to_the_slab_Å": {"C1–Pt(s)": [1.99, 2.02, 2.06], "C6–Pt(s)": [2.03], "C7–Pt(s)": [2.05], "O8–Pt(s)": [2.02, 2.06], "C13–Pt(s)": [1.98, 1.98, 2.06]}, "own_bonds_Å": {"C1–C2": 1.42, "C2–C4": 1.39, "C4–C6": 1.41, "C6–C7": 1.39, "C7–C9": 1.44, "C9–C11": 1.36, "C11–C13": 1.44}, "bader_charge_e": -0.82, "bader_charges_e": {"C1": -0.23, "C2": 0.01, "C4": 0.02, "C6": -0.07, "C7": 0.03, "O8": -0.66, "C9": 0.03, "C11": 0.02, "C13": -0.22}, "work_function_eV": {"clean": 5.95, "with_it": 4.9}, "d_band_centre_of_the_bonded_atoms_when_clean_eV": -2.18, "largest_move_of_a_slab_atom_Å": 0.22, "wavenumbers_cm-1": "304i 118 148 215 230 298 347 360 382 390 401 423 452 473 504 544 582 664 714 727 739 805 875 899 952 1073 1100 1116 1126 1142 1298 1359 1386 1442 1472 3060 3069 3092 3093", "structure_Å": "C1 0.00 0.00 1.23; C2 -0.05 0.21 2.64; H3 0.46 -0.47 3.32; C4 -0.72 1.35 3.04; H5 -0.77 1.66 4.09; C6 -1.26 2.16 2.02; C7 -1.55 3.52 2.01; O8 -3.50 3.72 1.52; C9 -1.32 4.48 3.05; H10 -1.56 4.26 4.09; C11 -0.75 5.66 2.66; H12 -0.48 6.47 3.33; C13 -0.54 5.79 1.24; Pt(s) -0.63 -1.53 0.11; Pt(s) -1.06 1.40 0.15; Pt(s) 1.67 0.19 0.11; Pt(s) -1.13 4.17 0.11; Pt(s) -3.70 2.37 0.03; Pt(s) -3.91 5.19 0.12; Pt(s) -1.62 6.99 0.10; Pt(s) 1.11 5.89 0.14"}}, "run_times": ["a search for a fragment's poses with the learned potential PET-MAD (89 atoms): 891 s on 16 vCPUs (AMD EPYC).", "a search for a step's saddles with the learned potential PET-MAD (89 atoms): 652 s on 16 vCPUs (AMD EPYC).", "rev-vdW-DF2 search for a saddle and its ends in our DFT code, with the learned potential PET-MAD choosing the steps, 2 runs (89 atoms): 646 to 941 s each on 16 vCPUs (AMD EPYC).", "rev-vdW-DF2 relaxation of a slab in our DFT code (76 atoms): 85 s on 16 vCPUs (Intel Xeon).", "rev-vdW-DF2 single point on a slab in our DFT code, with a search for lower electronic states, 3 runs (76 to 89 atoms): 26 to 482 s each on 16 vCPUs (AMD EPYC).", "r²SCAN+rVV10 single point on a slab in our DFT code, with a search for lower electronic states, 2 runs (76 to 89 atoms): 201 to 357 s each on 16 vCPUs (AMD EPYC, Intel Xeon).", "optB88-vdW single point on a slab in our DFT code, with a search for lower electronic states, 2 runs (76 to 89 atoms): 106 to 285 s each on 16 vCPUs (AMD EPYC, Intel Xeon).", "RPBE single point on a slab in our DFT code, with a search for lower electronic states, 2 runs (76 to 89 atoms): 88 to 121 s each on 16 vCPUs (Intel Xeon).", "searches for saddles and their ends with a learned potential, and not DFT (89 atoms): 17 s on one shared H100.", "rev-vdW-DF2 force constants of an adsorbate by finite differences in our DFT code, 3 runs (89 atoms): 636 to 826 s each on 16 vCPUs (AMD EPYC, Intel Xeon)."]}